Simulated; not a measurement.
{"formula": "YBO2Se", "space_group": "Cmc2_1", "property": "elastic stiffness", "method": {"name": "r²SCAN, from the stresses under strains of about 1% with the atoms relaxed, at 0 K", "program": "dft", "known_error": "In our tests of r²SCAN on semiconductors and insulators without moments, the bulk modulus was typically 6% from the measured one (167 crystals), and the shear modulus 4%, mostly too high (57)."}, "notes": ["The constants are the independent ones, in Voigt's notation, with x along a and y in the plane of a and b.", "The first three moduli are a polycrystal's, as Hill's means of Reuss's and Voigt's bounds, and they give the sound speeds and the Debye temperature. The hydrostatic bulk modulus is a single crystal's, in the limit of zero pressure. The minimum conductivity is Cahill's estimate of what vibrations alone would carry in the same solid fully disordered, at high temperature, and isn't the crystal's.", "An elastically stable crystal can still have unstable vibrations.", "The remaining notes are on the crystal's structure and ground state.", "The gap in r²SCAN is typically 20 to 30% too narrow, by our tests."], "caution": "Some of these results are doubtful; see the notes after them.", "values": {"bulk_modulus_GPa": 56.9, "shear_modulus_GPa": 18.9, "young_modulus_GPa": 51.1, "poisson_ratio": 0.35, "elastically_stable": true, "elastic_constants_GPa": {"C11": 127, "C12": 24.3, "C13": 23.1, "C22": 73.3, "C23": 31.1, "C33": 189, "C44": 46.8, "C55": 19.2, "C66": 0.8}, "density_g_per_cm3": 3.6, "hydrostatic_bulk_modulus_GPa": 53.1, "bulk_modulus_bounds_GPa": [53.1, 60.8], "shear_modulus_bounds_GPa": [3.7, 34.1], "universal_anisotropy_index": 41, "bulk_over_shear_modulus": 3.01, "young_moduli_along_x_y_z_GPa": [118, 64.8, 175], "linear_compressibilities_along_x_y_z_per_TPa": [5.29, 10.7, 2.88], "longitudinal_sound_speed_km_per_s": 4.78, "transverse_sound_speed_km_per_s": 2.29, "mean_sound_speed_km_per_s": 2.58, "debye_temperature_K": 285, "minimum_lattice_thermal_conductivity_W_per_m_K": 0.72}, "structure": {"cell": {"a": 5.635, "b": 16.49, "c": 4.18}, "sites": [["Y", "4a", 0, 0.1805, 0], ["B", "4a", 0, 0.0403, 0.4118], ["O", "4a", 0, 0.0315, 0.0808], ["O", "4a", 0, 0.116, 0.5155], ["Se", "4a", 0, 0.31, 0.5076]], "relaxed_in": "r²SCAN", "starting_structure": "a calculated one from the Open Quantum Materials Database"}, "ground_state": {"method": "r²SCAN", "program": "dft", "energy_above_hull_meV_per_atom": 0, "magnetic_order": "none"}, "notes_on_the_results": {"notes": ["The crystal is so anisotropic that its polycrystal's shear modulus, and what follows from that, is only a rough guide.", "Its softest strain costs so little that a small error could make it unstable, so the shear modulus, and all that follows from that, is rough."]}, "run_times": {"this_property": ["r²SCAN relaxation in a fixed cell for the elastic constants, 6 runs (10 atoms, 105 k-points): from 15 s (5 steps) to 18 s (6 steps) on 16 vCPUs (AMD EPYC), summing to 1.7 min.", "r²SCAN relaxation in a fixed cell for the elastic constants (10 atoms, 105 k-points, 2 steps): 13 s on 4 vCPUs (AMD EPYC).", "Together these used 28 vCPU-minutes."]}}